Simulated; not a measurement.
{"formula": "Sb2TeS2", "space_group": "R-3m", "property": "infrared spectrum", "method": {"name": "r²SCAN+rVV10, from the harmonic vibrations at Γ and the Born charges, with the response to a field in r²SCAN", "program": "dft", "known_error": "In our tests of r²SCAN on 200 measured infrared and Raman lines of 41 crystals, half of the frequencies were within 1.6% and nine in ten within 7%, soft ones worst, but no intensity was compared with a measurement."}, "notes": ["By symmetry, the optical modes are 2A1g + 2Eg, seen in Raman spectra alone; and 2A2u + 2Eu, seen in infrared spectra alone.", "Only a few kinds of bond are examined in naming a mode's motion, so it may also stretch others.", "The lines are at their harmonic, transverse frequencies, and a negative one is imaginary. Stability away from Γ wasn't calculated. Intensities are areas, averaged over directions and for a mole of the formula as it's written. A relative one has the largest as 100, and is null where symmetry forbids the line. Brackets give the direction of the field that is absorbed. Only the main shares of the kinetic energy are given.", "The values leave out spin–orbit coupling.", "The remaining notes are on the crystal's structure and ground state.", "Without spin–orbit coupling, a narrow gap in r²SCAN+rVV10 of a compound of Sb, Te, Hg or Tl can be too wide as well as too narrow.", "With spin–orbit coupling a gap in r²SCAN+rVV10 is usually too narrow, so it needn't be nearer the real one than the gap without."], "caution": "Some of these results are doubtful; see the notes after them.", "values": {"infrared_active_lines": 4, "strongest_line_cm-1": null, "its_intensity_km_per_mol": null, "total_intensity_km_per_mol": 7283, "highest_polar_longitudinal_frequency_cm-1": 241, "lines": [{"frequency_cm-1": -16, "symmetry": "Eu (⊥ c)", "relative_intensity": 100, "raman_active": false, "kinetic_energy": "Sb 43%, S 29%, Te 28%", "motion": "stretches Sb–S"}, {"frequency_cm-1": 58, "symmetry": "Eg", "relative_intensity": null, "raman_active": true, "kinetic_energy": "Sb 92%"}, {"frequency_cm-1": 101, "symmetry": "A1g", "relative_intensity": null, "raman_active": true, "kinetic_energy": "Sb 78%, S 22%"}, {"frequency_cm-1": 136, "symmetry": "Eu (⊥ c)", "relative_intensity": 24, "raman_active": false, "kinetic_energy": "S 56%, Te 43%"}, {"frequency_cm-1": 137, "symmetry": "A2u (∥ c)", "relative_intensity": 1, "raman_active": false, "kinetic_energy": "Te 71%, Sb 22%"}, {"frequency_cm-1": 186, "symmetry": "Eg", "relative_intensity": null, "raman_active": true, "kinetic_energy": "S 92%", "motion": "stretches Sb–S"}, {"frequency_cm-1": 232, "symmetry": "A2u (∥ c)", "relative_intensity": 2, "raman_active": false, "kinetic_energy": "S 78%, Sb 22%", "motion": "stretches Sb–S"}, {"frequency_cm-1": 262, "symmetry": "A1g", "relative_intensity": null, "raman_active": true, "kinetic_energy": "S 78%, Sb 22%", "motion": "stretches Sb–S"}]}, "structure": {"cell": {"a": 4.026, "c": 28.829}, "sites": [["Sb", "6c", 0, 0, 0.4063], ["Te", "3a", 0, 0, 0], ["S", "6c", 0, 0, 0.2137]], "relaxed_in": "r²SCAN+rVV10", "starting_structure": "a calculated one from the Alexandria database"}, "ground_state": {"method": "r²SCAN+rVV10", "program": "dft", "energy_above_hull_meV_per_atom": 109, "magnetic_order": "none"}, "notes_on_the_results": {"notes": ["The mode at 16i cm⁻¹ would give the strongest line if its frequency were real.", "The Born charges, as means over directions and each element's atoms, are 6.24 for Sb, −3.53 for Te and −4.47 for S. A line's dipole needn't follow from the mean Born charges, since their principal values run from 2.32 to 8.19 for Sb, from −3.97 to −2.67 for Te and from −6.21 to −0.99 for S.", "The lowest vibration at Γ, at 16i cm⁻¹, is too near zero to tell whether the crystal would distort.", "The remaining notes are on the crystal's structure and ground state.", "Another structure of this formula, one built by analogy with a form of Sb₂TeSe₂, in space group R3m, lies 65 meV per atom below the crystal."]}, "run_times": {"this_property": ["r²SCAN+rVV10 finite-difference Γ-point phonons with their ground state, 2 runs (5 atoms): 18 s (200 k-points) and 26 s (722 k-points) on 16 vCPUs (AMD EPYC).", "r²SCAN DFPT permittivity and Born charges with their ground state (5 atoms, 200 k-points, 675-point k-mesh for the density and further k-points of its own for the field's response): 45 s on 16 vCPUs (AMD EPYC).", "Together these used 24 vCPU-minutes."]}}